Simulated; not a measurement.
{"formula": "Bi(HSeO3)(SeO3)", "space_group": "Cmc2_1", "property": "dielectric response", "method": {"name": "r²SCAN perturbation theory for the field, and r²SCAN+rVV10 finite displacements for the vibrations, at 0 K", "program": "dft", "known_error": "In our tests of r²SCAN on salts of Pb or Bi, without spin–orbit coupling, the static permittivity was typically 17% from the measured one and up to 68% (12 crystals), and no electronic permittivity under 10 was compared with a measurement, but no tested crystal was molecular or hydrogen-bonded."}, "notes": ["Harmonic stretches of bonds to H lie several per cent above the real ones.", "r²SCAN can greatly overstate the polar distortion of a salt of Pb or Bi, and the frequencies and the static permittivity may then be well off.", "Any group that turns in the real crystal, and would add to the static permittivity, is held here in one orientation.", "The indices and the reflectance, at normal incidence, hold well below the gap and above the vibrations, and the polarisability is by Clausius and Mossotti's relation. A single permittivity is a mean over directions, and the single index and the reflectance follow from the mean electronic permittivity. The principal indices are listed lowest first, and the birefringence is their spread.", "Tensors have x along a and y in the plane of a and b, and a Born tensor is that of the atom at its site's listed position, with a row for each direction of the field. An element's sites are numbered in the structure's order.", "The listed frequencies are harmonic, at Γ and transverse, with each degenerate set given once. Stability away from Γ wasn't calculated.", "The static permittivity is for a cell that keeps its shape, so it leaves out any part from a piezoelectric strain.", "The remaining notes are on the crystal's structure and ground state.", "Without spin–orbit coupling, a wide gap in r²SCAN+rVV10 of an oxide of Bi is typically within about 10% of the measured edge of absorption.", "With spin–orbit coupling a gap in r²SCAN+rVV10 is usually too narrow, so it needn't be nearer the real one than the gap without."], "caution": "Some of these results are doubtful; see the notes after them.", "values": {"static_permittivity": 12.5, "electronic_permittivity": 3.33, "ionic_permittivity": 9.17, "refractive_index": 1.82, "principal_refractive_indices": [1.714, 1.782, 1.966], "birefringence": 0.251, "reflectance_below_the_gap": 0.085, "electronic_polarisability_Å3_per_formula_unit": 17.1, "static_permittivity_tensor": [[26.3, 0, 0], [0, 6.53, 0], [0, 0, 4.67]], "electronic_permittivity_tensor": [[3.86, 0, 0], [0, 3.18, 0], [0, 0, 2.94]], "born_charges_e": [{"site": "Bi", "mean": 4.2, "tensor": [[5.84, 0, 0], [0, 3.95, -0.28], [0, 0.21, 2.82]]}, {"site": "H", "mean": 0.35, "tensor": [[0.44, 0, 0], [0, 0.27, -0.01], [0, 0.11, 0.35]]}, {"site": "Se1", "mean": 3.1, "tensor": [[4.17, 0, 0], [0, 2.92, 0.9], [0, -0.02, 2.21]]}, {"site": "Se2", "mean": 2.84, "tensor": [[3.62, 0, 0], [0, 1.85, 0.44], [0, 0.29, 3.04]]}, {"site": "O1", "mean": -1.94, "tensor": [[-1.56, 0, 0], [0, -2.62, -1.1], [0, -0.31, -1.64]]}, {"site": "O2", "mean": -1.19, "tensor": [[-0.79, 0, 0], [0, -0.72, -0.34], [0, -1.11, -2.08]]}, {"site": "O3", "mean": -1.79, "tensor": [[-2.78, 0.48, -1.25], [-0.07, -1.26, -0.05], [-0.83, 0.2, -1.32]]}, {"site": "O4", "mean": -1.89, "tensor": [[-3.08, 0.97, 1.23], [0.81, -1.57, -0.29], [0.35, 0.03, -1.03]]}], "infrared_active_frequencies_cm-1": [11, 38, 58, 62, 71, 82, 107, 107, 109, 111, 118, 124, 169, 180, 181, 190, 195, 217, 278, 311, 319, 344, 349, 353, 383, 410, 414, 418, 423, 518, 528, 580, 622, 645, 649, 699, 728, 795, 808, 831, 838, 1041, 1049, 3696, 3696], "permittivity_that_each_adds": [0.0, 0.0, 0.0, 0.0, 1.34, 1.92, 0.07, 0.33, 0.81, 0.21, 0.01, 1.76, 0.22, 0.09, 0.03, 0.02, 0.03, 0.6, 0.01, 0.09, 0.01, 0.04, 0.0, 0.29, 0.09, 0.04, 0.07, 0.03, 0.14, 0.06, 0.09, 0.14, 0.01, 0.01, 0.12, 0.31, 0.13, 0.03, 0.01, 0.01, 0.01, 0.01, 0.0, 0.0, 0.0], "other_optical_frequencies_cm-1": [6, 68, 83, 107, 126, 174, 213, 278, 355, 382, 699, 728], "highest_polar_longitudinal_frequency_cm-1": 3697}, "structure": {"cell": {"a": 5.704, "b": 6.706, "c": 17.17}, "sites": [["Bi", "4a", 0, -0.0634, 0], ["H", "4a", 0, 0.2844, 0.2859], ["Se", "4a", 0, 0.3576, 0.1072], ["Se", "4a", 0, 0.5528, 0.3684], ["O", "4a", 0, 0.2602, 0.0119], ["O", "4a", 0, 0.4268, 0.2756], ["O", "8b", 0.2289, 0.4317, 0.4084], ["O", "8b", 0.2296, 0.4848, 0.5952]], "relaxed_in": "r²SCAN+rVV10", "starting_structure": "a calculated one from the Materials Cloud three-dimensional crystals database, as copied in the data set Massive Atomic Diversity"}, "ground_state": {"method": "r²SCAN+rVV10", "program": "dft", "energy_above_hull_meV_per_atom": 49, "magnetic_order": "none"}, "notes_on_the_results": {"notes": ["Light that passes straight through the layers has indices of 1.782 and 1.966, which differ by 0.183.", "For a field straight across the layers the static permittivity is 4.67. Of the 9.17 that the ions add to the mean permittivity, 1.92 comes from the vibration at 82 cm⁻¹ (kinetic energy 69% O, 18% Bi and 13% Se), 1.76 from that at 124 cm⁻¹ (60% O, 25% Se and 12% Bi) and 1.34 from that at 71 cm⁻¹ (72% O and 17% Bi). The polar vibrations' mean frequency, weighted by what each adds and taken over inverse squares, is 106 cm⁻¹.", "The lowest optical vibration's kinetic energy is 47% Bi, 33% Se and 20% O, and the highest one's 94% H.", "The lowest frequency is too near zero to tell whether the crystal would distort, since for such a vibration a real one under 20 cm⁻¹ can't be told from an imaginary one.", "The stiffness against its softest strain is too small, or too uncertain, to tell whether the structure is mechanically stable.", "The remaining notes are on the crystal's structure and ground state.", "The crystal's relaxation moved far from the starting structure.", "Another structure of this formula, in space group Cc, lies 22 meV per atom below the crystal."]}, "run_times": {"this_property": ["r²SCAN+rVV10 finite-difference Γ-point phonons with their ground state (20 atoms, 32 k-points): 2.2 min on 16 vCPUs (AMD EPYC).", "r²SCAN DFPT permittivity and Born charges with their ground state (20 atoms, 32 k-points, further k-points of its own for the field's response): 16 s on 16 vCPUs (AMD EPYC).", "Together these used 39 vCPU-minutes."]}}